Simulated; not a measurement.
{"formula": "Mn3Ge5", "space_group": "P-4n2", "property": "magnetic moments under pressure", "method": {"name": "r²SCAN, from cells of slightly less and more volume with the shape and atoms relaxed, at 0 K", "program": "dft", "known_error": "In our tests of r²SCAN on three strongly magnetic metals, the net moment's fall with pressure was within 12% of the measured one in two of them, but three times too small in YFe₂, and in 29 crystals whose d ln m/d ln V was 1 or more, another meta-GGA found no magnetic order in half, and typically differed by a factor of two in the rest."}, "notes": ["r²SCAN can give V, Cr or Mn moments that are too large, or that the real metal lacks, and may then make it far too soft. In one test, on ten metals in which a third or more of the atoms were of those elements and had at least 1 μB, three bulk moduli were 24 to 43% below the measured ones, and the rest within 18%.", "The remaining notes are on the crystal's structure and ground state.", "r²SCAN can give a metal moments that are too large, or that the real one lacks, and can choose the wrong order."], "structure": {"cell": {"a": 5.827, "c": 14.184}, "sites": [["Mn", "2a", 0, 0, 0], ["Mn", "2c", 0, 0.5, 0.25], ["Mn", "4e", 0, 0, 0.3316], ["Mn", "4h", 0, 0.5, 0.5858], ["Ge", "4f", 0.3252, 0.1748, 0.25], ["Ge", "8i", 0.1625, 0.2683, 0.4503], ["Ge", "8i", 0.163, 0.8028, 0.1499]], "relaxed_in": "r²SCAN", "starting_structure": "a calculated one from the Materials Project"}, "values": {"log_moment_slope_with_log_volume": 1.84, "hydrostatic_bulk_modulus_GPa": 69.3}, "ground_state": {"method": "r²SCAN", "program": "dft", "energy_above_hull_meV_per_atom": 151, "magnetic_order": "ferrimagnetic"}, "notes_on_the_results": {"notes": ["With 2% less and more volume (steps of 0.02 in ln V), and the shape and atoms relaxed, in the same magnetic order, the pressure changes by +1.46 and −1.31 GPa, which is a bulk modulus of 69.3 GPa. Each 1% of volume changes a by 0.31% and c by 0.38%.", "The integral of the spin density's size, which is 1.21 μB per atom, changes by −3.78% when squeezed and by +3.58% when stretched, so d ln m/d ln V is 1.84. The net moment changes by +0.049 and −0.037 μB per formula unit."]}, "run_times": {"this_property": ["r²SCAN relaxation in a fixed cell, 5 runs (32 atoms, 196 k-points, spin-polarised): from 2.3 min (1 step) to 4.2 min (3 steps) on 16 vCPUs (Intel Xeon), summing to 16 min."]}}